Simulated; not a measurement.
{"fragment": "CH3CHO", "formula": "C2H4O", "face": "Ir(111)", "about": "Part of a network of reactions for the thermal atomic layer deposition of Ir on itself. The slab was cut from the crystal at rev-vdW-DF2's lattice (a = 3.859 Å), and is 11.1 Å thick, with its lowest 67% of atoms held. In rev-vdW-DF2's tests of this slab with Cl, CO and an adatom, a finer k-mesh than the energies' moved an energy of adsorption by up to 0.02 eV (1.0%), a wider cell (where the site was the same) by 0.05 eV (2.3%), and more held layers by 0.06 eV (2.9%), where the percentages are of those energies' mean size.", "method": "Plane-wave PAW DFT. rev-vdW-DF2 made the structures and vibrations, from starts that learned potentials proposed, and r²SCAN+rVV10, optB88-vdW and RPBE are single points on those structures. optB88-vdW is close kin to rev-vdW-DF2, so their agreement shows little, and RPBE has no dispersion, so it binds large fragments too weakly. A star marks what is adsorbed. Each fragment is alone in its cell on a clean face, where a film that grows is crowded and rough. Energies are electronic, with no zero-point energy unless they say so. The slab is Ir96, with its lowest 64 atoms held, in a cell of 1.03 nm² by 30 Å, with a dipole correction. Its k-mesh is 2×2 shifted for structures and 3×3 shifted for energies, which are extrapolated from a Gaussian smearing of 0.2 eV. Each energy had a search for lower electronic states. rev-vdW-DF2's also tested for a magnet, and the other methods have spin only where it found one. Free molecules and solids were relaxed in rev-vdW-DF2 too, in cells and meshes of their own, and each method has one cutoff for them and the slab. Atoms count as bonded within 1.22 times the sum of their covalent radii plus 0.1 Å, and hollows of different stacking aren't told apart. Wavenumbers are with the slab held still, so by the reduced mass the stretch of a bond to one of its atoms is too low, by up to about half where that atom is much the lighter.", "search": "The learned potential PET-MAD relaxed 48 starts, which were made by docking it at random sites. It then tried 32 changes to the lowest. Another learned potential relaxed 96 more starts. DFT relaxed 4 of the proposed structures.", "known_errors": ["Against 9 binding energies of H, O and small molecules on Ru, Rh and Ir, derived from measurements, the mean absolute error was 0.33 eV (29% of the mean size) in rev-vdW-DF2, 0.49 (43%) in r²SCAN+rVV10, 0.33 (29%) in optB88-vdW and 0.29 (25%) in RPBE. In rev-vdW-DF2, all of them were too strong. RPBE's error is mostly that of NH₃ and two alkanes, which it binds too weakly or not at all. In rev-vdW-DF2, 7 differences between them of over 0.2 eV (0.61 on average) were 25% off, and 100% had the right sign. So rev-vdW-DF2 missed our pass mark (0.2 eV and 25%, with differences under 50% off and 85% right in sign). Trends between faces are barely tested. No measured case had a halogen, a precursor or a large ligand, or was on Mo or a compound.", "A random 75 early fragments were searched again, about three times as hard and from another seed. In rev-vdW-DF2 that found a state over 0.1 eV lower (3% of a mean formation energy) in 6 of them, by at most 0.8 eV. The larger ones among them had had about 50 to 65 starts on PET-MAD, where later ones have 112."], "first_starts_that_became_something_else_on_PET-MAD": {"CH3CO* + H*": 6}, "adsorption_energy_eV": {"reaction": "CH3CHO(g) → CH3CHO*", "rev-vdW-DF2": -0.92, "r²SCAN+rVV10": -1.19, "optB88-vdW": -0.9, "RPBE": 0.11, "range": "1.30 eV, 167% of their mean size (0.29 eV without RPBE)", "signs": "differ, but only by RPBE's"}, "formation_energy_eV": {"reaction": "2 CH4(g) + H2O(g) → CH3CHO* + 3 H2(g)", "rev-vdW-DF2": 1.63, "r²SCAN+rVV10": 1.68, "optB88-vdW": 1.59, "RPBE": 2.81, "range": "1.22 eV, 63% of their mean size (0.09 eV without RPBE)", "signs": "agree"}, "desorption": {"about": "Whole, by detailed balance with an ideal gas, assuming that every collision sticks with no barrier, on 15 sites a nm². It may react sooner. The adsorbate's atoms vibrate harmonically on a rigid slab, with imaginary modes and those under 50 cm⁻¹ raised to that, which understates the entropy of what is loosely bound.", "°C": [200, 300, 400], "rev-vdW-DF2_zero_point_change_on_adsorbing_eV": 0.06, "free_energy_of_adsorption_at_10_Pa_eV": {"rev-vdW-DF2": [0.47, 0.75, 1.03], "r²SCAN+rVV10": [0.21, 0.49, 0.76], "optB88-vdW": [0.49, 0.77, 1.05]}, "log10_rate_constant_per_s": {"rev-vdW-DF2": [9.1, 10.6, 11.7], "r²SCAN+rVV10": [6.3, 8.3, 9.7], "optB88-vdW": [9.3, 10.8, 11.9], "range": [3.0, 2.5, 2.2]}, "unbound_at_this_structure_or_too_weakly_bound_for_a_rate_in": ["RPBE"]}, "in_rev-vdW-DF2": {"bonded": "C to 1 Ir; O to 2 Ir", "bonds_to_the_slab_Å": {"C5–Ir(s)": [2.11], "O7–Ir(s)": [2.16, 2.19]}, "own_bonds_Å": {"C1–H2": 1.1, "C1–H3": 1.1, "C1–H4": 1.1, "C1–C5": 1.51, "C5–H6": 1.1, "C5–O7": 1.43}, "bader_charge_e": -0.42, "bader_charges_e": {"C1": 0.02, "H2": 0.03, "H3": 0.01, "H4": 0.02, "C5": 0.35, "H6": 0.04, "O7": -0.88}, "work_function_eV": {"clean": 5.75, "with_it": 5.29}, "d_band_centre_of_the_bonded_atoms_when_clean_eV": -2.13, "largest_move_of_a_slab_atom_Å": 0.09, "wavenumbers_cm-1": "109 146 207 234 254 372 488 530 788 917 1002 1053 1105 1286 1339 1400 1411 2894 2921 2959 3018", "poses_and_their_eV_above_it_on_the_structures_mesh": [["C to 1 Ir; O to 2 Ir", 0.0], ["C to 1 Ir; O to 1 Ir", 0.1], ["O to 1 Ir", 0.23], ["O to 1 Ir", 0.28]], "structure_Å": "C1 0.00 0.00 2.97; H2 -0.06 -1.08 3.19; H3 0.99 0.21 2.54; H4 -0.09 0.56 3.92; C5 -1.12 0.39 2.04; H6 -2.11 0.15 2.47; O7 -1.11 1.78 1.73; Ir(s) -1.08 -0.39 0.08; Ir(s) -2.45 2.05 0.05; Ir(s) 0.27 2.05 0.05"}, "run_times": ["a search for a fragment's poses with the learned potential PET-MAD (103 atoms): 234 s on 16 vCPUs (AMD EPYC).", "relaxations with a learned potential, and not DFT (103 atoms): 11 s on one shared H100.", "rev-vdW-DF2 relaxation of a slab, 5 runs (96 to 103 atoms): 58 to 345 s each on 16 vCPUs (AMD EPYC).", "rev-vdW-DF2 single point on a slab, with a search for lower electronic states, 3 runs (96 to 103 atoms): 37 to 488 s each on 16 vCPUs (AMD EPYC).", "r²SCAN+rVV10 single point on a slab, with a search for lower electronic states, 2 runs (96 to 103 atoms): 276 to 311 s each on 16 vCPUs (AMD EPYC).", "optB88-vdW single point on a slab, with a search for lower electronic states, 2 runs (96 to 103 atoms): 70 to 86 s each on 16 vCPUs (AMD EPYC).", "RPBE single point on a slab, with a search for lower electronic states, 2 runs (96 to 103 atoms): 52 to 77 s each on 16 vCPUs (AMD EPYC).", "rev-vdW-DF2 force constants of an adsorbate by finite differences in the DFT code, 2 runs (103 atoms): 407 to 620 s each on 16 vCPUs (AMD EPYC)."]}